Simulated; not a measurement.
{"series": "Loss of I from MI as a radical, in the gas", "what_changes": "the central atom, M", "about": "These values are gathered from the members' own records, and the series may have further members that aren't given here. A pair of members is compared in the methods that have both. The methods disagree on it if two put it in opposite orders, each by more than any stated margin, and it's otherwise too close to tell if one is within that margin. Signs are counted likewise. A percentage is null where the mean size is within the margin. Agreement between methods doesn't show that they're right.", "quantities": [{"quantity": "the reaction's enthalpy at 298 K, in kJ/mol", "methods_and_checks": [{"for": ["LiI", "MgI", "ZnI", "CdI", "BI", "AlI", "GaI", "InI", "CI", "SiI", "GeI", "SnI", "NI", "PI", "AsI", "SbI", "BiI", "SI", "SeI", "TeI"], "about": "Single points, in Gaussian bases, on PBE0-D3(BJ) structures, with shared vibrational and spin–orbit terms. CCSD(T) is in a triple-zeta basis, with MP2's correction to quadruple zeta. A member may never have been made. The check that follows covers only the members that are marked as within it. On 36 measured main-group bond enthalpies (nearly all to H, halogens or alkyls, and none of them to Ga or In), ωB97M-V is off by a mean of 10 kJ/mol (3.1%), and passes the marks that were set beforehand."}, {"for": ["ScI", "YI", "TiI", "ZrI", "HfI", "VI", "NbI", "TaI", "CrI", "MoI", "WI", "MnI", "ReI", "FeI", "RuI", "CoI", "RhI", "IrI", "NiI", "PdI", "PtI", "CuI", "AgI", "AuI"], "about": "Single points, in Gaussian bases, on PBE0-D3(BJ) structures, with shared vibrational and spin–orbit terms. CCSD(T) is in a triple-zeta basis, with MP2's correction to quadruple zeta. A member may never have been made. The check that follows covers only the members that are marked as within it. On 30 measured transition metals' bond enthalpies (nearly all to F, Cl or methyl, and none of them to Zr or Hf), ωB97M-V is off by a mean of 18 kJ/mol (4.8%), and passes the marks that were set beforehand."}], "members": [{"member": "LiI", "ωB97M-V": 335.1, "PBE0-D3(BJ)": 328.0, "r²SCAN-D4": 334.4, "ωB97M(2)": 337.5, "CCSD(T)": 337.9}, {"member": "MgI", "ωB97M-V": 161.5, "PBE0-D3(BJ)": 198.7, "r²SCAN-D4": 214.5, "ωB97M(2)": 184.8, "CCSD(T)": 177.9}, {"member": "ScI", "note": "In ωB97M-V, ScI is a mixture of spins (⟨S²⟩ is 0.50, against 0.00 for a pure singlet), and its energy isn't corrected for that. The methods disagree on the spin of ScI: the triplet is lower in PBE0-D3(BJ) and r²SCAN-D4 and ωB97M(2). Every value is for the singlet. The DFT code warned of Sc in CCSD(T) (reference not lowest), so that method's value is less sure.", "ωB97M-V": 277.6, "PBE0-D3(BJ)": 304.2, "r²SCAN-D4": 329.6, "ωB97M(2)": 277.6, "CCSD(T)": 286.1}, {"member": "YI", "note": "The DFT code warned of Y in CCSD(T) (reference not lowest), so that method's value is less sure.", "ωB97M-V": 342.3, "PBE0-D3(BJ)": 352.0, "r²SCAN-D4": 355.4, "ωB97M(2)": 359.2, "CCSD(T)": 361.0}, {"member": "TiI", "note": "It's within the check. The methods disagree on the spin of Ti: the quintet is lower in r²SCAN-D4. Every value is for the triplet.", "ωB97M-V": 274.3, "PBE0-D3(BJ)": 322.5, "r²SCAN-D4": 351.0, "ωB97M(2)": 279.3, "CCSD(T)": 270.7}, {"member": "ZrI", "note": "ZrI has a degenerate ground state, whose spin–orbit lowering (about 8 kJ/mol to first order) is treated only roughly, and may be missed in part or wholly. Every method shares that error. Zr has a degenerate ground state, whose spin–orbit lowering (about 9 kJ/mol to first order) is treated only roughly, and may be missed in part or wholly. Every method shares that error. The methods disagree on the spin of Zr: the quintet is lower in PBE0-D3(BJ) and r²SCAN-D4. Every value is for the triplet.", "ωB97M-V": 301.7, "PBE0-D3(BJ)": 348.8, "r²SCAN-D4": 353.1, "ωB97M(2)": 314.6, "CCSD(T)": 299.3}, {"member": "HfI", "note": "HfI has a degenerate ground state, whose spin–orbit lowering (about 18 kJ/mol to first order) is treated only roughly, and may be missed in part or wholly. Every method shares that error. Hf has a degenerate ground state, whose spin–orbit lowering (about 37 kJ/mol to first order) is treated only roughly, and may be missed in part or wholly. Every method shares that error. Its own record has more doubts.", "ωB97M-V": 292.2, "PBE0-D3(BJ)": 305.2, "r²SCAN-D4": 311.7, "ωB97M(2)": 309.6, "CCSD(T)": 313.0}, {"member": "VI", "note": "It's within the check. The methods disagree on the spin of V: the sextet is lower in PBE0-D3(BJ) and r²SCAN-D4. Every value is for the quartet. CCSD(T) is unsure for VI, whose T1 diagnostic is 0.061.", "ωB97M-V": 279.3, "PBE0-D3(BJ)": 329.7, "r²SCAN-D4": 346.4, "ωB97M(2)": 286.2, "CCSD(T)": 271.3}, {"member": "NbI", "note": "Nb has a degenerate ground state, whose spin–orbit lowering (about 8 kJ/mol to first order) is treated only roughly, and may be missed in part or wholly. Every method shares that error.", "ωB97M-V": 291.3, "PBE0-D3(BJ)": 298.1, "r²SCAN-D4": 297.6, "ωB97M(2)": 308.0, "CCSD(T)": 304.2}, {"member": "TaI", "note": "It's within the check. TaI has a degenerate ground state, whose spin–orbit lowering (about 34 kJ/mol to first order) is treated only roughly, and may be missed in part or wholly. Every method shares that error. The methods disagree on the spin of TaI: the quintet is lower in PBE0-D3(BJ) and r²SCAN-D4 and ωB97M(2). Every value is for the triplet. Ta has a degenerate ground state, whose spin–orbit lowering (about 47 kJ/mol to first order) is treated only roughly, and may be missed in part or wholly. Every method shares that error.", "ωB97M-V": 233.1, "PBE0-D3(BJ)": 264.3, "r²SCAN-D4": 286.6, "ωB97M(2)": 252.8, "CCSD(T)": 251.4}, {"member": "CrI", "note": "It's within the check.", "ωB97M-V": 252.4, "PBE0-D3(BJ)": 249.7, "r²SCAN-D4": 248.7, "ωB97M(2)": 265.2, "CCSD(T)": 259.0}, {"member": "MoI", "note": "It's within the check.", "ωB97M-V": 246.9, "PBE0-D3(BJ)": 249.6, "r²SCAN-D4": 243.8, "ωB97M(2)": 257.8, "CCSD(T)": 249.7}, {"member": "WI", "note": "It's within the check. In ωB97M-V the quintet of W is only 12 kJ/mol higher, which is too little to be sure of its spin.", "ωB97M-V": 270.4, "PBE0-D3(BJ)": 275.2, "r²SCAN-D4": 275.3, "ωB97M(2)": 289.4, "CCSD(T)": 275.6}, {"member": "MnI", "note": "It's within the check.", "ωB97M-V": 189.2, "PBE0-D3(BJ)": 243.6, "r²SCAN-D4": 269.2, "ωB97M(2)": 225.7, "CCSD(T)": 209.5}, {"member": "ReI", "note": "It's within the check. In ωB97M-V the quintet of ReI is only 2 kJ/mol higher, which is too little to be sure of its spin.", "ωB97M-V": 164.4, "PBE0-D3(BJ)": 223.1, "r²SCAN-D4": 243.2, "ωB97M(2)": 202.8, "CCSD(T)": 186.4}, {"member": "FeI", "note": "It's within the check. ωB97M-V's reaction energy is 38 kJ/mol above CCSD(T)'s 205 (both electronic), so the main value is unsure. The methods disagree on the spin of FeI: the sextet is lower in PBE0-D3(BJ). Every value is for the quartet. CCSD(T) is unsure for FeI, whose T1 diagnostic is 0.091.", "ωB97M-V": 210.7, "PBE0-D3(BJ)": 224.8, "r²SCAN-D4": 246.5, "ωB97M(2)": 227.8, "CCSD(T)": 172.8}, {"member": "RuI", "note": "RuI has a degenerate ground state, whose spin–orbit lowering (about 19 kJ/mol to first order) is treated only roughly, and may be missed in part or wholly. Every method shares that error. Ru has a degenerate ground state, whose spin–orbit lowering (about 17 kJ/mol to first order) is treated only roughly, and may be missed in part or wholly. Every method shares that error. The DFT code warned of RuI in CCSD(T) (reference not lowest), so that method's value is less sure.", "ωB97M-V": 262.8, "PBE0-D3(BJ)": 251.9, "r²SCAN-D4": 255.4, "ωB97M(2)": 258.1, "CCSD(T)": 251.4}, {"member": "CoI", "note": "It's within the check. CoI has a degenerate ground state, whose spin–orbit lowering (about 9 kJ/mol to first order) is treated only roughly, and may be missed in part or wholly. Every method shares that error. Co has a degenerate ground state, whose spin–orbit lowering (about 10 kJ/mol to first order) is treated only roughly, and may be missed in part or wholly. Every method shares that error. CCSD(T) is unsure for CoI, whose T1 diagnostic is 0.042.", "ωB97M-V": 231.9, "PBE0-D3(BJ)": 248.7, "r²SCAN-D4": 269.3, "ωB97M(2)": 258.1, "CCSD(T)": 213.8}, {"member": "RhI", "note": "ωB97M-V's reaction energy is 37 kJ/mol below CCSD(T)'s 327 (both electronic), so the main value is unsure. RhI has a degenerate ground state, whose spin–orbit lowering (about 14 kJ/mol to first order) is treated only roughly, and may be missed in part or wholly. Every method shares that error. In ωB97M-V, Rh is a mixture of spins (⟨S²⟩ is 0.85, against 0.75 for a pure doublet), and its energy isn't corrected for that. Rh has a degenerate ground state, whose spin–orbit lowering (about 13 kJ/mol to first order) is treated only roughly, and may be missed in part or wholly. Every method shares that error. The methods disagree on the spin of Rh: the quartet is lower in PBE0-D3(BJ) and r²SCAN-D4 and ωB97M(2). Every value is for the doublet. The DFT code warned of Rh in CCSD(T) (excited root, other roots), so that method's value is less sure. Its own record has more doubts.", "ωB97M-V": 260.2, "PBE0-D3(BJ)": 285.6, "r²SCAN-D4": 297.1, "ωB97M(2)": 285.4, "CCSD(T)": 296.8}, {"member": "IrI", "note": "IrI has a degenerate ground state, whose spin–orbit lowering (about 65 kJ/mol to first order) is treated only roughly, and may be missed in part or wholly. Every method shares that error. Ir has a degenerate ground state, whose spin–orbit lowering (about 64 kJ/mol to first order) is treated only roughly, and may be missed in part or wholly. Every method shares that error.", "ωB97M-V": 243.0, "PBE0-D3(BJ)": 256.5, "r²SCAN-D4": 266.0, "ωB97M(2)": 258.8, "CCSD(T)": 236.6}, {"member": "NiI", "note": "It's within the check. NiI has a degenerate ground state, whose spin–orbit lowering (about 7 kJ/mol to first order) is treated only roughly, and may be missed in part or wholly. Every method shares that error. Ni has a degenerate ground state, whose spin–orbit lowering (about 7 kJ/mol to first order) is treated only roughly, and may be missed in part or wholly. Every method shares that error. The methods disagree on the spin of Ni: the broken-symmetry singlet (a mixture of spins, with ⟨S²⟩ = 1.00 in ωB97M-V) is lower in ωB97M(2). Every value is for the triplet.", "ωB97M-V": 265.1, "PBE0-D3(BJ)": 271.6, "r²SCAN-D4": 267.9, "ωB97M(2)": 306.0, "CCSD(T)": 261.2}, {"member": "PdI", "ωB97M-V": 172.5, "PBE0-D3(BJ)": 203.5, "r²SCAN-D4": 224.9, "ωB97M(2)": 190.1, "CCSD(T)": 191.1}, {"member": "PtI", "note": "PtI has a degenerate ground state, whose spin–orbit lowering (about 27 kJ/mol to first order) is treated only roughly, and may be missed in part or wholly. Every method shares that error. Pt has a degenerate ground state, whose spin–orbit lowering (about 50 kJ/mol to first order) is treated only roughly, and may be missed in part or wholly. Every method shares that error. In ωB97M-V the broken-symmetry singlet (a mixture of spins, with ⟨S²⟩ = 0.64 in ωB97M-V) of Pt is only 10 kJ/mol higher, which is too little to be sure of its spin. The DFT code warned of PtI in CCSD(T) (reference not lowest), so that method's value is less sure. Its own record has more doubts.", "ωB97M-V": 213.2, "PBE0-D3(BJ)": 231.9, "r²SCAN-D4": 251.4, "ωB97M(2)": 232.6, "CCSD(T)": 231.0}, {"member": "CuI", "note": "It's within the check. The DFT code warned of Cu in CCSD(T) (reference not lowest), so that method's value is less sure.", "ωB97M-V": 269.5, "PBE0-D3(BJ)": 266.7, "r²SCAN-D4": 276.1, "ωB97M(2)": 276.4, "CCSD(T)": 273.4}, {"member": "AgI", "note": "It's within the check.", "ωB97M-V": 236.2, "PBE0-D3(BJ)": 230.3, "r²SCAN-D4": 233.5, "ωB97M(2)": 237.4, "CCSD(T)": 231.0}, {"member": "AuI", "ωB97M-V": 215.9, "PBE0-D3(BJ)": 225.6, "r²SCAN-D4": 235.5, "ωB97M(2)": 229.6, "CCSD(T)": 225.5}, {"member": "ZnI", "note": "It's within the check.", "ωB97M-V": 93.3, "PBE0-D3(BJ)": 116.7, "r²SCAN-D4": 124.1, "ωB97M(2)": 105.9, "CCSD(T)": 98.0}, {"member": "CdI", "note": "It's within the check.", "ωB97M-V": 94.7, "PBE0-D3(BJ)": 109.6, "r²SCAN-D4": 115.4, "ωB97M(2)": 99.2, "CCSD(T)": 83.8}, {"member": "BI", "ωB97M-V": 322.2, "PBE0-D3(BJ)": 334.2, "r²SCAN-D4": 333.8, "ωB97M(2)": 329.2, "CCSD(T)": 327.2}, {"member": "AlI", "ωB97M-V": 355.4, "PBE0-D3(BJ)": 353.6, "r²SCAN-D4": 352.1, "ωB97M(2)": 361.2, "CCSD(T)": 351.4}, {"member": "GaI", "note": "Ga has a degenerate ground state, whose spin–orbit lowering (about 7 kJ/mol to first order) is treated only roughly, and may be missed in part or wholly. Every method shares that error.", "ωB97M-V": 318.1, "PBE0-D3(BJ)": 332.7, "r²SCAN-D4": 334.1, "ωB97M(2)": 332.1, "CCSD(T)": 328.8}, {"member": "InI", "note": "In has a degenerate ground state, whose spin–orbit lowering (about 19 kJ/mol to first order) is treated only roughly, and may be missed in part or wholly. Every method shares that error.", "ωB97M-V": 295.6, "PBE0-D3(BJ)": 309.9, "r²SCAN-D4": 311.1, "ωB97M(2)": 309.2, "CCSD(T)": 306.3}, {"member": "CI", "note": "It's within the check.", "ωB97M-V": 251.7, "PBE0-D3(BJ)": 282.2, "r²SCAN-D4": 283.4, "ωB97M(2)": 256.8, "CCSD(T)": 262.0}, {"member": "SiI", "note": "It's within the check.", "ωB97M-V": 291.0, "PBE0-D3(BJ)": 305.8, "r²SCAN-D4": 305.2, "ωB97M(2)": 294.2, "CCSD(T)": 290.4}, {"member": "GeI", "note": "It's within the check. GeI has a degenerate ground state, whose spin–orbit lowering (about 9 kJ/mol to first order) is treated only roughly, and may be missed in part or wholly. Every method shares that error. Ge has a degenerate ground state, whose spin–orbit lowering (about 12 kJ/mol to first order) is treated only roughly, and may be missed in part or wholly. Every method shares that error.", "ωB97M-V": 257.8, "PBE0-D3(BJ)": 278.4, "r²SCAN-D4": 281.9, "ωB97M(2)": 269.1, "CCSD(T)": 265.2}, {"member": "SnI", "note": "It's within the check. SnI has a degenerate ground state, whose spin–orbit lowering (about 15 kJ/mol to first order) is treated only roughly, and may be missed in part or wholly. Every method shares that error. Sn has a degenerate ground state, whose spin–orbit lowering (about 31 kJ/mol to first order) is treated only roughly, and may be missed in part or wholly. Every method shares that error.", "ωB97M-V": 240.4, "PBE0-D3(BJ)": 258.0, "r²SCAN-D4": 259.7, "ωB97M(2)": 251.2, "CCSD(T)": 246.7}, {"member": "NI", "ωB97M-V": 152.1, "PBE0-D3(BJ)": 179.1, "r²SCAN-D4": 183.7, "ωB97M(2)": 148.5, "CCSD(T)": 148.1}, {"member": "PI", "note": "It's within the check.", "ωB97M-V": 205.2, "PBE0-D3(BJ)": 225.8, "r²SCAN-D4": 226.3, "ωB97M(2)": 201.8, "CCSD(T)": 196.2}, {"member": "AsI", "note": "It's within the check.", "ωB97M-V": 189.8, "PBE0-D3(BJ)": 212.1, "r²SCAN-D4": 214.9, "ωB97M(2)": 197.0, "CCSD(T)": 187.5}, {"member": "SbI", "note": "It's within the check.", "ωB97M-V": 192.7, "PBE0-D3(BJ)": 211.5, "r²SCAN-D4": 211.3, "ωB97M(2)": 199.4, "CCSD(T)": 190.1}, {"member": "BiI", "note": "BiI has a degenerate ground state, whose spin–orbit lowering (about 34 kJ/mol to first order) is treated only roughly, and may be missed in part or wholly. Every method shares that error.", "ωB97M-V": 189.8, "PBE0-D3(BJ)": 207.6, "r²SCAN-D4": 204.5, "ωB97M(2)": 196.7, "CCSD(T)": 189.0}, {"member": "SI", "note": "SI has a degenerate ground state, whose spin–orbit lowering (about 9 kJ/mol to first order) is treated only roughly, and may be missed in part or wholly. Every method shares that error.", "ωB97M-V": 210.6, "PBE0-D3(BJ)": 228.6, "r²SCAN-D4": 231.4, "ωB97M(2)": 210.4, "CCSD(T)": 204.6}, {"member": "SeI", "note": "It's within the check. SeI has a degenerate ground state, whose spin–orbit lowering (about 15 kJ/mol to first order) is treated only roughly, and may be missed in part or wholly. Every method shares that error. Se has a degenerate ground state, whose spin–orbit lowering (about 12 kJ/mol to first order) is treated only roughly, and may be missed in part or wholly. Every method shares that error.", "ωB97M-V": 177.0, "PBE0-D3(BJ)": 202.9, "r²SCAN-D4": 204.3, "ωB97M(2)": 188.7, "CCSD(T)": 182.6}, {"member": "TeI", "note": "It's within the check. TeI has a degenerate ground state, whose spin–orbit lowering (about 25 kJ/mol to first order) is treated only roughly, and may be missed in part or wholly. Every method shares that error. Te has a degenerate ground state, whose spin–orbit lowering (about 27 kJ/mol to first order) is treated only roughly, and may be missed in part or wholly. Every method shares that error.", "ωB97M-V": 166.0, "PBE0-D3(BJ)": 189.8, "r²SCAN-D4": 186.4, "ωB97M(2)": 178.0, "CCSD(T)": 171.9}], "agreement": {"margin": 4.0, "all methods": {"on_each_member's_sign": {"agree": 44, "disagree": 0}, "on_each_pair's_order": {"agree": 759, "disagree": 121, "too_close_to_tell": 66}}, "PBE0-D3(BJ) against ωB97M-V": {"on_each_member's_sign": {"agree": 44, "disagree": 0}, "on_each_pair's_order": {"agree": 840, "disagree": 48, "too_close_to_tell": 58}, "mean_difference": 18.9, "mean_absolute_difference_as_percent_of_the_mean_size": 8.5, "mean_absolute_difference_in_changes_between_members_as_percent_of_their_mean_size": 25.9}, "r²SCAN-D4 against ωB97M-V": {"on_each_member's_sign": {"agree": 44, "disagree": 0}, "on_each_pair's_order": {"agree": 805, "disagree": 82, "too_close_to_tell": 59}, "mean_difference": 26.2, "mean_absolute_difference_as_percent_of_the_mean_size": 11.4, "mean_absolute_difference_in_changes_between_members_as_percent_of_their_mean_size": 36.5}, "ωB97M(2) against ωB97M-V": {"on_each_member's_sign": {"agree": 44, "disagree": 0}, "on_each_pair's_order": {"agree": 865, "disagree": 21, "too_close_to_tell": 60}, "mean_difference": 12.3, "mean_absolute_difference_as_percent_of_the_mean_size": 5.4, "mean_absolute_difference_in_changes_between_members_as_percent_of_their_mean_size": 16.5}, "CCSD(T) against ωB97M-V": {"on_each_member's_sign": {"agree": 44, "disagree": 0}, "on_each_pair's_order": {"agree": 862, "disagree": 32, "too_close_to_tell": 52}, "mean_difference": 3.89, "mean_absolute_difference_as_percent_of_the_mean_size": 4.2, "mean_absolute_difference_in_changes_between_members_as_percent_of_their_mean_size": 20.1}}}, {"quantity": "the length of the bond that breaks, in Å", "methods_and_checks": ["Relaxed in PBE0-D3(BJ), in the DFT code. On 33 measured gas-phase bond lengths, PBE0-D3(BJ) is off by a mean of 0.009 Å (0.5%), and passes the marks that were set beforehand."], "members": [{"member": "LiI", "PBE0-D3(BJ)": 2.391}, {"member": "MgI", "PBE0-D3(BJ)": 2.589}, {"member": "ScI", "PBE0-D3(BJ)": 2.637}, {"member": "YI", "PBE0-D3(BJ)": 2.771}, {"member": "TiI", "PBE0-D3(BJ)": 2.622}, {"member": "ZrI", "PBE0-D3(BJ)": 2.719}, {"member": "HfI", "PBE0-D3(BJ)": 2.677}, {"member": "VI", "PBE0-D3(BJ)": 2.577}, {"member": "NbI", "PBE0-D3(BJ)": 2.643}, {"member": "TaI", "PBE0-D3(BJ)": 2.608}, {"member": "CrI", "PBE0-D3(BJ)": 2.542}, {"member": "MoI", "PBE0-D3(BJ)": 2.633}, {"member": "WI", "PBE0-D3(BJ)": 2.604}, {"member": "MnI", "PBE0-D3(BJ)": 2.593}, {"member": "ReI", "PBE0-D3(BJ)": 2.688}, {"member": "FeI", "PBE0-D3(BJ)": 2.43}, {"member": "RuI", "PBE0-D3(BJ)": 2.565}, {"member": "CoI", "PBE0-D3(BJ)": 2.386}, {"member": "RhI", "PBE0-D3(BJ)": 2.549}, {"member": "IrI", "PBE0-D3(BJ)": 2.448}, {"member": "NiI", "PBE0-D3(BJ)": 2.349}, {"member": "PdI", "PBE0-D3(BJ)": 2.519}, {"member": "PtI", "PBE0-D3(BJ)": 2.414}, {"member": "CuI", "PBE0-D3(BJ)": 2.343}, {"member": "AgI", "PBE0-D3(BJ)": 2.561}, {"member": "AuI", "PBE0-D3(BJ)": 2.487}, {"member": "ZnI", "PBE0-D3(BJ)": 2.491}, {"member": "CdI", "PBE0-D3(BJ)": 2.688}, {"member": "BI", "PBE0-D3(BJ)": 2.133}, {"member": "AlI", "PBE0-D3(BJ)": 2.556}, {"member": "GaI", "PBE0-D3(BJ)": 2.59}, {"member": "InI", "PBE0-D3(BJ)": 2.774}, {"member": "CI", "PBE0-D3(BJ)": 2.02}, {"member": "SiI", "PBE0-D3(BJ)": 2.445}, {"member": "GeI", "PBE0-D3(BJ)": 2.525}, {"member": "SnI", "PBE0-D3(BJ)": 2.717}, {"member": "NI", "PBE0-D3(BJ)": 1.953}, {"member": "PI", "PBE0-D3(BJ)": 2.37}, {"member": "AsI", "PBE0-D3(BJ)": 2.486}, {"member": "SbI", "PBE0-D3(BJ)": 2.682}, {"member": "BiI", "PBE0-D3(BJ)": 2.767}, {"member": "SI", "PBE0-D3(BJ)": 2.298}, {"member": "SeI", "PBE0-D3(BJ)": 2.44}, {"member": "TeI", "PBE0-D3(BJ)": 2.644}]}]}